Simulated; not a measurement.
{"formula": "KTl2InCl6", "space_group": "R-3", "property": "orbital make-up of the electronic states", "method": {"name": "r²SCAN+rVV10, with Löwdin's projections of the states", "program": "our DFT code", "known_error": "In our tests on 61 crystals, our DFT code and VASP agreed within 0.05 eV on a centre and 1 point on a share nine times in ten, but another choice of orbitals often changes a share by 10 to 60% of itself, and typically moves a centre by 0.1 eV, or by 0.3 for an early metal's d and 0.7 for a metal's p."}, "notes": ["Our DFT code projects the states on free atoms' orbitals, made orthogonal by Löwdin's method, and our own script averages over energy, so counts and shares are approximate.", "A shell's centre is the mean energy of the middle 80% of its filled states, over all its element's atoms, and its marks are the means around their 10% and 90% points. Its count includes its share of the bonds, so a formally empty shell has one too.", "Energies are from the valence-band top, and states are counted down to −17 eV. A shell may have gaps between its marks, so its centre is a mean and needn't be a level. Weight in a distant band can pull a mark far out, and the centre too.", "The shares of the highest filled and the lowest empty state are means over any states that are degenerate with them. Those within 0.3 eV can differ, since a flatter band nearby can outweigh that state.", "The rest of the states lies in shells that aren't named, such as most elements' outer s, or in no orbital, as between the atoms. Most metals' empty p shells aren't projected on, so their neighbours' counts and shares take in part of that weight.", "These states are calculated without spin–orbit coupling, which would split In 5p and Tl 6p.", "The remaining notes are on the crystal's structure and ground state.", "Without spin–orbit coupling, the gap in r²SCAN+rVV10 of a halide of Tl or Pb is typically about 10% too narrow."], "structure": {"cell": {"a": 7.842, "c": 16.782}, "sites": [["K", "3a", 0, 0, 0], ["Tl", "6c", 0, 0, 0.2615], ["In", "3b", 0, 0, 0.5], ["Cl", "18f", 0.048, 0.2824, 0.5872]], "relaxed_in": "r²SCAN+rVV10", "starting_structure": "a calculated one from the Alexandria database"}, "values": {"filled_shells": {"K 3p": {"electrons_per_atom": 6.0, "centre_eV": -11.56, "lower_mark_eV": -11.7, "upper_mark_eV": -11.5}, "Tl 6s": {"electrons_per_atom": 1.9, "centre_eV": -2.75, "lower_mark_eV": -4.0, "upper_mark_eV": -0.3}, "Tl 6p": {"electrons_per_atom": 0.7, "centre_eV": null, "lower_mark_eV": null, "upper_mark_eV": -1.0}, "In 5s": {"electrons_per_atom": 0.8, "centre_eV": -6.29, "lower_mark_eV": -14.4, "upper_mark_eV": -4.7}, "In 5p": {"electrons_per_atom": 1.4, "centre_eV": null, "lower_mark_eV": null, "upper_mark_eV": -2.6}, "Cl 3p": {"electrons_per_atom": 5.5, "centre_eV": -1.51, "lower_mark_eV": -3.4, "upper_mark_eV": -0.6}}, "shares_within_0.3_eV_of_the_valence_band_top_percent": {"Cl 3p": 70, "Tl 6s": 27, "Tl 6p": 1, "the rest": 1}, "shares_within_0.3_eV_of_the_conduction_band_bottom_percent": {"In 5s": 49, "Cl 3p": 32, "Tl 6p": 7, "the rest": 13}, "shares_of_the_highest_filled_state_percent": {"Cl 3p": 68, "Tl 6s": 29, "Tl 6p": 2, "the rest": 1}, "shares_of_the_lowest_empty_state_percent": {"In 5s": 49, "Cl 3p": 30, "Tl 6s": 2, "the rest": 19}}, "ground_state": {"method": "r²SCAN+rVV10", "program": "our DFT code", "energy_above_hull_meV_per_atom": 30, "magnetic_order": "none"}, "notes_on_the_results": {"notes": ["Part of Tl 6p lies far down, among the s bands, which pull its lower mark down to −14.2 eV, and can pull its centre too, which comes out at −3.78 eV, so neither is given as a value.", "Part of In 5p lies far down, among the s bands, which pull its lower mark down to −14.0 eV, and can pull its centre too, which comes out at −7.28 eV, so neither is given as a value.", "The highest energy at which K 3p holds most of the states is −11.48 eV, and the next band begins 2.10 eV above that.", "The remaining notes are on the crystal's structure and ground state.", "The crystal's relaxation began in space group R3 with 10 atoms in the primitive cell, and ended within 0.03 Å of the higher symmetry of space group R-3."]}, "run_times": {"this_property": ["Our DFT code, r²SCAN+rVV10 single point with density of states (10 atoms, 4×4×4 k-mesh, 9×9×9 k-mesh for the density of states): 51 s on 16 vCPUs (Intel Xeon)."]}}